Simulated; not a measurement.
{"material": "amorphous Ge₁₉Ga₁₁Te₅₈Se₁₂", "family": "selector and phase-change alloys", "design": {"base": "Te", "second": "Ge", "second_percent": 19, "third": "Ga", "third_percent": 11, "fourth": "Se", "fourth_percent": 12}, "nominal_atomic_percent": {"Ga": 11.0, "Ge": 19.0, "Se": 12.0, "Te": 58.0}, "method": "One cell of this glass, which learned potentials quenched from the melt and DFT then relaxed. One cell's values scatter about the glass's. The melts were cooled under a load, which was chosen to bring six trial glasses near their measured densities. So fast a quench leaves more disorder than a real glass has, and the composition may really crystallise or unmix. VASP then calculated the cells in r²SCAN+rVV10 at one k-point, without spin. A cell counts as relaxed if no force is over 0.15 eV/Å. A learned potential proposes how the ions follow a strain or a field, and directions in which it slides are pinned. That can leave one cell's modulus a fifth too high. The moduli are Voigt's averages, an upper bound. Neighbours are counted within 0.4 Å of the sum of their covalent radii but not across four-membered rings, and their means are over the atoms. The mean bond length averages each kind of bond's median. The formation energy is from the elements' crystals and molecules, whose runs had their own cutoff and k-meshes, with no correction. The electrons' responses are plain r²SCAN's. The spectrum is of independent electrons on a finer mesh, with the empty bands raised by HSE06's shift. Tauc's line is fitted where α is 100,000 to 400,000 per cm. The index is at 1550 nm, from that spectrum alone. The index leaves out the defects' absorption, below the Tauc gap or under 0.25 eV in r²SCAN. A nearly gapless cell's index can be a fifth from the others'.", "check_against_measurements": {"summary": "Against measurements on chalcogenide films and glasses, this method's mean error, and its root-mean-square error in a change, were: density 3% low and 4% (32 cases, and 1 with no value); Young's modulus 14% low and 20% (32 cases); index 7% high and 11% (18 cases); dielectric constant κ 4% high and 24% (8 cases, and 2 with no value); Tauc gap 22% low and 29% (27 cases). Over amorphous materials of all sorts, they were 1% high and 2% for 50 bond lengths, and 1% high and 13% for 53 coordination numbers. Between like materials the Tauc gap did no better than predicting no change. There were too few cases to judge dielectric constant κ. No formation energy or thermal conductivity was compared.", "properties": {"density": {"bar": "met", "least_change_taken_as_resolved": "10%"}, "Young's modulus": {"bar": "missed, with an error in a change of 20%, against a bar of 13% and 44% for predicting no change", "least_change_taken_as_resolved": "22%"}, "refractive index": {"bar": "missed, with an error in a change of 11%, against a bar of 3.5% and 22% for predicting no change", "least_change_taken_as_resolved": "13%"}, "mean bond length": {"bar": "missed, with an error in a change of 2.7% among films, against a bar of 2% and 22% for predicting no change", "least_change_taken_as_resolved": "4%"}, "mean coordination number": {"bar": "missed, with an error in a change of 13% (15% among films), against a bar of 10% and 69% for predicting no change", "least_change_taken_as_resolved": "17%"}}, "failed": {"Tauc gap, between like materials": "an error in a change of 29%, against a bar of 9% and 24% for predicting no change"}}, "atoms_in_the_cell": {"Ga": 10, "Ge": 19, "Se": 12, "Te": 57}, "density_g_per_cm3": 5.317, "youngs_modulus_gpa": 23.497, "mean_coordination": 2.694, "mean_bond_length_angstrom": 2.618, "formation_energy_ev_per_atom": -0.088, "refractive_index": 4.084, "tauc_gap_ev": 0.863, "bulk_modulus_gpa": 16.947, "shear_modulus_gpa": 9.259, "hse06_gap_between_levels_at_gamma_ev": 0.331, "failures": ["It gave no response to a field. Its gap in r²SCAN is under 0.25 eV, which is too narrow for a finite field."], "structure_from_the_learned_potential": {"cubic_cell_side_angstrom": 14.773, "positions_angstrom": {"Ga": [[13.6, 14.31, 9.816], [6.257, 1.315, 6.195], [7.601, 13.36, 7.626], [14.765, 7.063, 13.55], [2.917, 11.764, 13.272], [13.186, 14.207, 5.97], [9.52, 14.578, 10.362], [7.47, 2.311, 1.427], [2.629, 10.814, 9.469], [0.857, 1.839, 7.81]], "Ge": [[8.299, 0.53, 13.741], [13.904, 3.875, 0.789], [13.572, 7.504, 3.649], [5.657, 5.301, 14.289], [10.192, 6.585, 5.541], [5.293, 7.975, 9.768], [10.433, 6.071, 9.401], [3.3, 9.688, 6.077], [12.539, 10.935, 3.754], [3.398, 3.548, 7.391], [4.822, 11.491, 6.777], [3.234, 9.308, 12.844], [8.924, 9.289, 10.914], [7.263, 5.728, 3.118], [12.213, 8.611, 11.398], [9.891, 13.808, 4.859], [12.432, 2.403, 9.811], [14.422, 0.373, 0.514], [8.977, 8.848, 2.254]], "Se": [[13.875, 9.431, 2.321], [8.676, 0.45, 6.433], [0.145, 14.285, 7.744], [2.095, 2.354, 5.791], [14.055, 1.4, 11.228], [11.461, 0.344, 8.902], [7.877, 14.714, 1.221], [8.733, 12.519, 9.496], [11.341, 12.706, 6.385], [7.102, 11.494, 6.177], [4.966, 11.223, 9.139], [14.045, 12.14, 10.72]], "Te": [[9.003, 3.076, 14.186], [7.855, 1.765, 9.774], [10.541, 3.753, 10.92], [10.324, 9.892, 0.103], [4.776, 11.058, 2.613], [14.59, 3.696, 3.32], [5.193, 14.735, 4.253], [1.788, 12.816, 11.021], [6.088, 0.183, 12.357], [11.336, 6.231, 3.187], [7.757, 7.404, 5.043], [3.739, 5.633, 12.366], [13.661, 3.539, 7.805], [12.316, 1.812, 5.367], [5.723, 0.187, 8.585], [2.24, 5.939, 7.683], [6.271, 8.957, 1.472], [11.096, 10.589, 10.15], [1.79, 1.108, 13.965], [0.594, 0.462, 2.951], [13.753, 7.697, 6.221], [4.009, 3.472, 2.911], [4.701, 6.138, 2.783], [1.387, 3.831, 14.168], [7.929, 8.069, 8.861], [13.98, 9.453, 13.025], [10.085, 7.515, 12.524], [2.672, 2.369, 9.588], [1.481, 11.89, 0.698], [3.43, 13.587, 6.013], [12.766, 6.107, 0.222], [13.242, 6.855, 9.727], [14.559, 12.84, 4.14], [8.164, 3.362, 3.685], [5.307, 5.214, 10.109], [5.037, 2.71, 0.448], [5.778, 8.414, 12.613], [10.295, 14.014, 12.789], [8.663, 11.905, 3.547], [1.241, 10.638, 7.294], [10.92, 12.084, 1.783], [0.996, 6.166, 3.14], [11.039, 0.602, 3.179], [2.257, 8.501, 10.577], [4.983, 13.116, 14.197], [2.595, 9.703, 3.577], [7.243, 4.417, 12.283], [2.32, 7.634, 14.696], [12.418, 1.926, 0.013], [10.111, 4.594, 7.169], [7.209, 10.783, 12.2], [14.727, 5.296, 11.571], [4.41, 7.414, 6.87], [8.43, 6.543, 0.918], [5.849, 3.868, 6.593], [11.235, 8.684, 6.671], [13.83, 12.766, 14.518]]}}, "structure_relaxed_by_dft": {"cubic_cell_side_angstrom": 14.761, "positions_angstrom": {"Ga": [[13.551, 14.321, 9.755], [6.255, 1.328, 6.173], [7.583, 13.345, 7.582], [0.086, 7.089, 13.548], [2.826, 11.795, 13.336], [13.174, 14.208, 5.869], [9.515, 14.559, 10.325], [7.553, 2.225, 1.448], [2.612, 10.829, 9.553], [0.858, 1.849, 7.771]], "Ge": [[8.223, 0.399, 13.706], [13.99, 3.88, 0.774], [13.388, 7.41, 3.597], [5.894, 5.425, 14.372], [10.097, 6.575, 5.491], [5.32, 7.958, 9.814], [10.521, 6.152, 9.455], [3.217, 9.691, 6.17], [12.442, 10.883, 3.73], [3.407, 3.595, 7.418], [4.757, 11.486, 6.824], [3.286, 9.357, 12.893], [8.974, 9.412, 10.911], [7.17, 5.628, 3.164], [12.33, 8.625, 11.303], [9.838, 13.81, 4.823], [12.48, 2.476, 9.792], [14.578, 0.302, 0.574], [8.681, 8.906, 2.049]], "Se": [[13.442, 9.277, 2.171], [8.651, 0.478, 6.423], [0.124, 14.288, 7.684], [2.099, 2.485, 5.763], [14.1, 1.413, 11.17], [11.429, 0.448, 8.871], [7.795, 14.595, 1.215], [8.766, 12.499, 9.42], [11.292, 12.751, 6.387], [7.027, 11.464, 6.172], [4.949, 11.23, 9.194], [13.913, 12.146, 10.699]], "Te": [[9.096, 2.93, 14.158], [7.722, 1.685, 9.831], [10.694, 3.897, 10.981], [10.288, 9.831, 0.014], [4.607, 10.993, 2.628], [14.672, 3.698, 3.301], [5.134, 14.697, 4.273], [1.686, 12.806, 11.08], [6.029, 0.106, 12.263], [11.31, 5.811, 3.275], [7.645, 7.376, 5.002], [3.849, 5.728, 12.483], [13.67, 3.568, 7.735], [12.272, 1.821, 5.269], [5.65, 0.142, 8.538], [2.221, 5.981, 7.712], [6.003, 8.969, 1.351], [11.176, 10.556, 9.966], [2.012, 1.09, 14.067], [0.889, 0.303, 2.943], [13.561, 7.969, 6.118], [4.065, 3.237, 2.906], [4.593, 5.953, 2.815], [1.51, 3.816, 14.156], [7.873, 8.227, 8.886], [14.098, 9.487, 12.944], [10.159, 7.611, 12.479], [2.662, 2.367, 9.588], [1.385, 11.66, 0.756], [3.4, 13.632, 6.112], [12.827, 6.104, 0.182], [13.365, 6.804, 9.717], [14.525, 12.771, 4.098], [8.213, 3.298, 3.719], [5.377, 5.266, 10.174], [5.201, 2.849, 0.385], [5.854, 8.49, 12.599], [10.235, 13.874, 12.753], [8.599, 11.831, 3.568], [1.17, 10.638, 7.416], [10.817, 12.053, 1.791], [0.937, 6.238, 3.211], [11.024, 0.578, 3.095], [2.383, 8.436, 10.615], [4.728, 13.33, 14.285], [2.541, 9.514, 3.688], [7.392, 4.376, 12.371], [2.434, 7.629, 14.736], [12.579, 1.856, 0.024], [10.101, 4.684, 7.265], [7.211, 10.903, 12.163], [0.228, 5.255, 11.628], [4.407, 7.469, 7.032], [8.439, 6.405, 0.961], [5.85, 3.902, 6.57], [11.008, 8.96, 6.053], [13.804, 12.739, 14.558]]}}, "run_times": ["melt and quench on a learned NEP in LAMMPS, and an anneal on PET-MAD-S 1.6, 6 runs (98 to 102 atoms): 867 to 1,553 s each on 4 vCPUs (AMD EPYC, Intel Xeon).", "r²SCAN+rVV10 relaxation in VASP, 6 runs (98 to 102 atoms): 784 to 1,822 s each on 16 vCPUs (AMD EPYC).", "r²SCAN response to a field in VASP, with no result, 2 runs: 93 to 129 s each on 16 vCPUs (AMD EPYC, Intel Xeon).", "r²SCAN+rVV10 elastic constants in VASP, 6 runs (98 to 102 atoms): 916 to 1,782 s each on 16 vCPUs (AMD EPYC, Intel Xeon).", "HSE06 levels in VASP, 4 runs (98 to 102 atoms): 257 to 379 s each on 16 vCPUs (AMD EPYC).", "r²SCAN optical spectrum in VASP, 4 runs (98 to 102 atoms): 720 to 1,036 s each on 16 vCPUs (AMD EPYC, Intel Xeon).", "r²SCAN response to a field in VASP, 2 runs (98 to 102 atoms): 2,437 to 2,774 s each on 16 vCPUs (AMD EPYC, Intel Xeon).", "r²SCAN+rVV10 force constants in VASP, 2 runs (98 to 102 atoms): 765 to 1,527 s each on 16 vCPUs (AMD EPYC)."]}